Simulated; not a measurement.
{"formula": "CsAgMn2Cl6", "space_group": "C2/c", "property": "Bader charges", "method": {"name": "r²SCAN+U+rVV10 (U = 1.7 eV on Mn), with Bader's analysis of the density", "program": "our DFT code", "known_error": "In our tests on over 100 crystals, our DFT code's and VASP's mean charges of an element differed by 0.01 e in the median, and by about 0.3 e at most, in perchlorates, where our DFT code's match a calculation with all the electrons."}, "notes": ["Sites are numbered by element in the order of the structure's list, and are given only where an element's atoms differ by 0.05 e or more.", "A Bader charge is not an oxidation state: in a salt it's usually smaller, and in an alloy it also counts how the atoms share the space.", "Our own script averages the atoms' charges, and gives any maximum of the density on a bond between two like atoms of a non-metal or metalloid to those atoms.", "The remaining notes are on the crystal's structure and ground state.", "In our tests on five chlorides and bromides, the gap in r²SCAN with a U was up to 1.5 eV too narrow.", "r²SCAN+U+rVV10 can choose the wrong magnetic order, or give one to a crystal that really has none."], "caution": "The crystal's structure or ground state is in some doubt; see the notes after the results.", "values": {"mean_charges_e": {"Cs": 0.88, "Ag": 0.62, "Mn": 1.44, "Cl": -0.73}, "charges_of_unlike_sites_e": {"Cl1": -0.7, "Cl2": -0.75, "Cl3": -0.74}, "mean_basin_volumes_Å3": {"Cs": 36.8, "Ag": 20.2, "Mn": 12.6, "Cl": 31.1}}, "structure": {"cell": {"a": 14.946, "b": 11.911, "c": 6.859, "beta": 114.03}, "sites": [["Cs", "4e", 0, 0.1857, 0.25], ["Ag", "4e", 0, 0.5858, 0.25], ["Mn", "8f", 0.2442, 0.101, 0.9208], ["Cl", "8f", 0.1126, 0.4193, 0.1594], ["Cl", "8f", 0.1482, 0.0196, 0.0988], ["Cl", "8f", 0.1566, 0.2748, 0.7554]], "relaxed_in": "r²SCAN+U+rVV10 (U = 1.7 eV on Mn)", "starting_structure": "a calculated one from the Alexandria database"}, "ground_state": {"method": "r²SCAN+U+rVV10", "program": "our DFT code", "energy_above_hull_meV_per_atom": 59, "magnetic_order": "antiferromagnetic"}, "notes_on_the_results": {"notes": ["The basins leave out 4% of the cell, where the density is under 0.001 electrons per bohr³.", "The remaining notes are on the crystal's structure and ground state.", "The crystal's relaxation moved far from the starting structure."]}, "run_times": {"this_property": ["Our DFT code, r²SCAN+U+rVV10 single point with Bader charges (20 atoms, 80 k-points, spin-polarised): 90 s on 16 vCPUs (Intel Xeon)."]}}